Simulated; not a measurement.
{"formula": "CaHfBr6", "space_group": "P-31m", "property": "refractive index and optical absorption", "method": {"name": "r²SCAN+rVV10 by independent particles, moved to HSE06's gap, without excitons, local fields, phonons or spin–orbit coupling", "program": "dft", "known_error": "In our tests on 54 crystals with direct gaps over 1.2 eV, it missed the refractive index measured below the gap by 3% on average, while Abbe numbers were about a quarter too high, and absorption near the edge was often only half the measured."}, "notes": ["Local fields would lower the index and the absorption most for light polarised perpendicular to its chains.", "The onsets share the error of HSE06's gap. In our tests on 150 semiconductors to which it gave 1 to 4 eV, HSE06 missed the measured gap by 0.3 eV on average, and was up to about 1 eV too narrow in ionic ones.", "Coordinates of k are in the reciprocal axes of the conventional cell.", "The remaining notes are on the crystal's structure and ground state.", "The gap of a halide in r²SCAN+rVV10 is typically 25 to 35% too narrow, by our tests."], "values": {"refractive_index_at_long_wavelengths": 1.89, "electronic_permittivity": 3.56, "refractive_index_at_589_nm": 1.94, "refractive_index_at_589_nm_by_polarisation": {"across c": 1.92, "along c": 1.99}, "birefringence_at_long_wavelengths": 0.058, "birefringence_at_589_nm": 0.064, "abbe_number": 21, "onset_of_direct_absorption_at_1_per_μm_eV": 3.97, "onset_above_band_gap_eV": 0.23, "onset_of_direct_absorption_at_10_per_μm_eV": 4.49, "direct_absorption_at_589_nm_per_μm": 0, "efficiency_of_an_ideal_solar_cell_0.5_μm_thick_by_direct_absorption_percent": 0.0}, "structure": {"cell": {"a": 6.662, "c": 7.069}, "sites": [["Ca", "1a", 0, 0, 0], ["Hf", "1b", 0, 0, 0.5], ["Br", "6k", 0.3165, 0, 0.2803]], "relaxed_in": "r²SCAN+rVV10", "starting_structure": "a calculated one, made by putting other elements into a structure from the Materials Project or the Crystallography Open Database and relaxing it with the learned potential PET-OMat"}, "ground_state": {"method": "r²SCAN+rVV10", "program": "dft", "energy_above_hull_meV_per_atom": 43, "magnetic_order": "none"}, "notes_on_the_results": {"notes": ["Every transition is moved up by 0.77 eV, which makes the least direct gap 3.75 eV, as in HSE06. That is also its band gap.", "The transition across r²SCAN+rVV10's least direct gap, at a point near k = (0.33, 0.33, 0.01), is forbidden or nearly so: its Kane energy 2|p|²/m is under 0.01 eV. The first transition at that point whose mean Kane energy is 1 eV or more lies 0.80 eV higher.", "Some polarisation reaches 1 per μm at 3.96 eV, and at 4.38 eV all of them do, a spread of 0.42 eV. By axis, it is first reached at 3.96 eV across c and 4.38 eV along c. In between, the strongest absorption falls back to 1.7 per μm, at 4.17 eV.", "Up to 11 eV, the mean ε₂, smoothed by 0.1 eV, has peaks of 4.4 at 4.9 eV, 4.2 at 7.7 eV, 5.7 at 8.4 eV and 4.5 at 9.1 eV.", "Spin–orbit coupling, which is left out, narrows the band gap by 0.13 eV, but hardly changes the least direct one."]}, "run_times": {"this_property": ["HSE06 single point with band energies (8 atoms, 4×4×4 k-mesh, bands at 1 k-point): 14 s on 16 vCPUs (Intel Xeon).", "r²SCAN+rVV10 single point with independent-particle optics (8 atoms, 81 k-points, 96 bands, k·p interpolation between the k-points): 53 s on 4 vCPUs (Intel Xeon).", "r²SCAN+rVV10 single point with independent-particle optics (8 atoms, 81 k-points, 1 k-point for the optics, 30 empty bands): 18 s on 4 vCPUs (Intel Xeon).", "Together these used 8.5 vCPU-minutes."]}}